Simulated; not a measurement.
{"formula": "IrCu2", "space_group": "C2/m", "property": "Bader charges", "method": {"name": "r²SCAN, with Bader's analysis of the density", "program": "our DFT code", "known_error": "In our tests on over 100 crystals, our DFT code's and VASP's mean charges of an element differed by 0.01 e in the median, and by about 0.3 e at most, in perchlorates, where our DFT code's match a calculation with all the electrons."}, "notes": ["Sites are numbered by element in the order of the structure's list, and are given only where an element's atoms differ by 0.05 e or more.", "A Bader charge is not an oxidation state: in a salt it's usually smaller, and in an alloy it also counts how the atoms share the space.", "Our own script averages the atoms' charges, and gives any maximum of the density on a bond between two like atoms of a non-metal or metalloid to those atoms.", "Electrons between the atoms, as in an electride, count as an atom's unless the density has a maximum there.", "The values leave out spin–orbit coupling."], "structure": {"cell": {"a": 8.706, "b": 2.694, "c": 7.072, "beta": 114.49}, "sites": [["Ir", "4i", 0.1607, 0, 0.072], ["Cu", "4i", 0.1708, 0, 0.5883], ["Cu", "4i", 0.4929, 0, 0.7262]], "relaxed_in": "r²SCAN", "starting_structure": "a calculated one from the Alexandria database"}, "values": {"mean_charges_e": {"Ir": -0.27, "Cu": 0.14}, "charges_of_unlike_sites_e": {"Cu1": 0.11, "Cu2": 0.17}, "mean_basin_volumes_Å3": {"Ir": 15.7, "Cu": 11.0}}, "ground_state": {"method": "r²SCAN", "program": "our DFT code", "energy_above_hull_meV_per_atom": 48, "magnetic_order": "none"}, "run_times": {"this_property": ["Our DFT code, r²SCAN single point with Bader charges (6 atoms, 1,296 k-points): 37 s on 4 vCPUs (AMD EPYC)."]}}